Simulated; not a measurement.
{"formula": "Co4Ir3", "space_group": "Immm", "property": "Bader charges", "method": {"name": "r²SCAN, with Bader's analysis of the density", "program": "our DFT code", "known_error": "In our tests on over 100 crystals, our DFT code's and VASP's mean charges of an element differed by 0.01 e in the median, and by about 0.3 e at most, in perchlorates, where our DFT code's match a calculation with all the electrons."}, "notes": ["Sites are numbered by element in the order of the structure's list, and are given only where an element's atoms differ by 0.05 e or more.", "A Bader charge is not an oxidation state: in a salt it's usually smaller, and in an alloy it also counts how the atoms share the space.", "Our own script averages the atoms' charges, and gives any maximum of the density on a bond between two like atoms of a non-metal or metalloid to those atoms.", "Electrons between the atoms, as in an electride, count as an atom's unless the density has a maximum there.", "The values leave out spin–orbit coupling.", "The remaining notes are on the crystal's structure and ground state.", "r²SCAN puts the magnetic metals Cr, Fe and Co too low in energy beside many of their compounds, so one that has been made can seem unstable, most of all where that element is among its competing phases.", "r²SCAN can give a metal moments that are too large, or that the real one lacks, and can choose the wrong order."], "structure": {"cell": {"a": 2.655, "b": 3.606, "c": 18.316}, "sites": [["Co", "4i", 0, 0, 0.2854], ["Co", "4i", 0, 0, 0.4276], ["Ir", "2a", 0, 0, 0], ["Ir", "4i", 0, 0, 0.1454]], "relaxed_in": "r²SCAN", "starting_structure": "a calculated one from the Alexandria database"}, "values": {"mean_charges_e": {"Co": 0.41, "Ir": -0.54}, "charges_of_unlike_sites_e": {"Co1": 0.35, "Co2": 0.47, "Ir1": -0.47, "Ir2": -0.58}, "mean_basin_volumes_Å3": {"Co": 9.9, "Ir": 16.1}}, "ground_state": {"method": "r²SCAN", "program": "our DFT code", "energy_above_hull_meV_per_atom": 78, "magnetic_order": "antiferromagnetic"}, "run_times": {"this_property": ["Our DFT code, r²SCAN single point with Bader charges (14 atoms, 576 k-points, spin-polarised): 1.9 min on 16 vCPUs (AMD EPYC)."]}}